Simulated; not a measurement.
{"formula": "HfPd6Ge", "space_group": "Cmmm", "property": "band gap", "method": {"name": "HSE06, without phonons or spin–orbit coupling", "program": "dft", "known_error": "In our tests HSE06 closed several narrow gaps, of up to 0.3 eV, and an optical one of 0.75 eV. A zero can also be false where the real crystal has a lower symmetry."}, "structure": {"cell": {"a": 7.614, "b": 8.111, "c": 3.981}, "sites": [["Hf", "2a", 0, 0, 0], ["Pd", "4e", 0.25, 0.25, 0], ["Pd", "4h", 0.2778, 0, 0.5], ["Pd", "4j", 0, 0.2259, 0.5], ["Ge", "2b", 0.5, 0, 0]], "relaxed_in": "r²SCAN", "starting_structure": "a calculated one from the Alexandria database"}, "values": {"band_gap_eV": 0.0}, "ground_state": {"method": "r²SCAN", "program": "dft", "energy_above_hull_meV_per_atom": 69, "band_gap_eV": 0.0, "band_gap_with_spin_orbit_eV": 0.0, "magnetic_order": "none"}, "run_times": {"this_property": ["HSE06 single point with band energies (8 atoms, 128 k-points, bands at 4 k-points): 23 s on 16 vCPUs (AMD EPYC)."]}}